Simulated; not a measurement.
{"material": "amorphous Ge₄₉Sb₁₈Se₃₃", "nominal_atomic_percent": {"Ge": 49.0, "Sb": 18.0, "Se": 33.0}, "how_its_cells_were_made": "A learned potential (a NEP) cooled 6 melts of about 100 atoms (starting temperature 1200 K) at 0.7 K/ps, under 0.3 GPa, and another, PET-MAD, annealed them. VASP, in r²SCAN+rVV10 without spin, then relaxed each glass's atoms and volume at 0 K. The melts were cooled under a load, which was chosen to bring six trial glasses near their measured densities. So fast a quench leaves more disorder than a real glass has, and the composition may really crystallise or unmix.", "cell": "Number 4 of 6. One cell's values scatter about the glass's.", "atoms_in_the_cell": {"Ge": 49, "Sb": 18, "Se": 33}, "structure": {"method": "A learned potential's quench, last relaxed in r²SCAN+rVV10 by our DFT code.", "cubic_cell_side_angstrom": 13.737, "positions_angstrom": {"Ge": [[0.59, 13.44, 12.5], [0.72, 1.01, 2.32], [3.36, 6.58, 0.49], [3.72, 3.14, 13.37], [0.54, 11.75, 10.7], [7.29, 12.44, 2.02], [12.97, 2.4, 6.18], [5.36, 4.62, 7.86], [1.12, 5.93, 11.13], [13.51, 4.33, 9.3], [10.75, 13.16, 5.17], [1.25, 5.73, 1.64], [4.21, 13.46, 0.81], [10.47, 1.34, 3.48], [8.55, 13.37, 0.17], [12.05, 6.1, 4.82], [7.0, 8.69, 4.11], [8.38, 2.76, 3.7], [2.85, 10.82, 10.16], [11.71, 8.93, 10.44], [10.01, 7.14, 0.54], [4.05, 5.6, 4.5], [12.79, 2.26, 3.7], [5.01, 10.94, 7.14], [11.41, 4.29, 6.39], [12.84, 9.87, 5.6], [10.56, 1.48, 10.61], [4.17, 9.09, 11.46], [8.54, 7.45, 10.46], [0.63, 11.29, 6.91], [8.48, 6.07, 6.6], [2.6, 12.4, 3.95], [1.57, 3.19, 1.1], [12.85, 0.84, 0.42], [4.62, 11.23, 4.71], [10.4, 1.03, 0.97], [7.89, 8.63, 0.48], [4.98, 5.79, 2.2], [3.92, 7.67, 5.94], [8.68, 11.92, 11.87], [10.9, 10.89, 0.91], [7.58, 5.59, 8.95], [3.4, 1.67, 7.37], [3.38, 5.28, 12.14], [4.62, 0.96, 12.46], [11.97, 0.34, 7.22], [1.23, 8.43, 10.46], [12.94, 12.19, 8.62], [10.86, 11.16, 9.48]], "Sb": [[0.52, 7.64, 4.97], [7.28, 3.75, 12.39], [8.37, 11.98, 8.77], [11.0, 6.53, 11.71], [10.02, 3.39, 13.36], [8.74, 11.46, 5.9], [4.58, 13.05, 10.08], [6.95, 9.41, 9.29], [4.99, 6.65, 10.49], [0.59, 11.85, 2.23], [0.5, 8.47, 2.16], [3.8, 0.91, 3.2], [9.85, 7.58, 4.78], [12.4, 4.71, 2.59], [6.29, 13.43, 4.3], [1.5, 1.91, 11.31], [10.5, 9.39, 6.86], [9.6, 4.76, 2.07]], "Se": [[1.83, 4.89, 4.03], [9.93, 1.04, 8.26], [2.27, 12.17, 0.02], [11.37, 5.2, 8.58], [5.25, 13.39, 7.34], [12.98, 1.93, 9.85], [13.49, 6.39, 13.05], [5.43, 11.41, 0.94], [7.18, 6.77, 12.42], [8.88, 10.68, 2.48], [3.48, 6.16, 8.17], [11.04, 12.79, 11.38], [13.37, 3.07, 13.26], [12.12, 11.52, 3.97], [7.16, 6.74, 2.53], [11.5, 8.57, 1.97], [5.22, 3.77, 5.59], [13.44, 9.79, 12.01], [1.36, 13.28, 5.81], [4.7, 2.77, 9.23], [2.66, 10.16, 7.78], [7.11, 1.01, 12.37], [2.25, 0.28, 9.22], [8.31, 3.56, 9.96], [6.47, 7.56, 6.34], [5.45, 3.55, 1.38], [6.22, 10.43, 11.59], [9.75, 9.81, 12.65], [13.38, 8.42, 8.65], [3.15, 8.87, 13.65], [1.0, 3.65, 7.27], [9.02, 3.69, 5.97], [4.58, 9.13, 3.53]]}}, "density": {"method": "The volume that VASP's r²SCAN+rVV10 gave after the learned potential's quench.", "known_error": "It was about 4% under the measured density in 32 chalcogenide glasses and films.", "g_per_cm3": 5.35}, "thermal_conductivity": {"method": "Calculated by the harmonic theory of Allen and Feldman, in r²SCAN+rVV10 without spin, by our plane-wave PAW DFT code. That relaxed the cell's atoms again at its volume, to 0.003 eV/Å, and found its force constants by perturbation theory, at 300 eV and Γ. They were interpolated to 4×4×4 wavevectors. The long-ranged forces of the Born charges are left out in this cell, where the filled and empty levels at that k-point, which may be a defect's, lie within 0.5 eV, and the levels there are smeared by 0.05 eV. A mode's diffusivity sums its couplings to the others by the heat flux, and we gave that sum's delta function a Gaussian's standard deviation of 0.42 meV, which is four spacings of the lower half of the modes. The modes have Bose–Einstein statistics, and the structure is frozen at every temperature. Anharmonicity, the long free paths of sound waves, any electrons' heat and a film's interfaces are left out.", "known_error": "It usually reads low, and it failed its check on changes. For about 35 chalcogenide glasses and films at room temperature, it gave a median of about 0.75 of the measured value, and 0.6 to 1.15 for eight in ten. Most bulk selenides read about 0.7, as did Ge₂Sb₂Te₅, the best-measured film, while one laboratory's films and two Te-rich glasses mostly read high. It followed the changes among bulk Ge–Ga–Se glasses, but among like tellurides it did worse than assuming none. Other temperatures are unchecked, and many such glasses soften or crystallise below 600 K.", "at_300_k_w_per_m_k": 0.226, "along_x_y_and_z_at_300_k_w_per_m_k": [0.201, 0.228, 0.249], "by_temperature_w_per_m_k": {"100 K": 0.202, "150 K": 0.216, "200 K": 0.222, "250 K": 0.225, "300 K": 0.226, "400 K": 0.228, "500 K": 0.229, "600 K": 0.229}}, "run_times": ["r²SCAN+rVV10 relaxation, perturbation theory and Allen–Feldman sums in our DFT code (100 atoms): 843 s on 16 vCPUs (AMD EPYC)."]}